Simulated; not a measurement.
{"formula": "FeCoAlSi", "space_group": "Pmmm", "property": "optical response and colour of a metal", "method": {"name": "r²SCAN", "program": "dft", "known_error": "In our tests on 21 metals, its reflectance near 633 nm missed the measured one by 4 percentage points in the median, but by 19 to 28 in copper, TiN and AuAl₂, and in an earlier test by 38 in VN."}, "notes": ["The spectrum is that of independent particles, without local fields or spin–orbit coupling. The free electrons' damping isn't calculated, but taken as 0.1 eV. The transitions between bands are smeared by 0.1 eV, and their lifetimes, which would smooth peaks and dips, are left out.", "A reflectance is a flat surface's at normal incidence, and the colour is that of its mirror reflection in daylight. They and ε are means over polarisations. The film is free-standing and has that mean ε, and the sunlight is AM1.5G. The sphere is far smaller than the wavelength, and a value for a range is a mean over photon energy. The dip is the lowest clear local minimum from 390 to 750 nm, and its place is only rough.", "These are the figures of the magnetic order that is given, and can change much with that order. The plasma energy and colour can be far off if the moments are false.", "The lowest plasmon is taken as the first energy at which ε₁ rises through zero with an ε₂ under 2, or under 5 if that zero is sharp. The strongest peak of energy loss can lie far higher. Over 8 eV ε₁ often grazes zero, so the plasmon can be many eV wide, and another zero could have counted. Its energy hasn't been tested against measurement.", "The remaining notes are on the crystal's structure and ground state.", "r²SCAN puts the magnetic metals Cr, Fe and Co too low in energy beside many of their compounds, so one that has been made can seem unstable, most of all where that element is among its competing phases."], "caution": "The crystal's structure or ground state is in some doubt; see the notes after the results.", "values": {"unscreened_plasma_energy_of_free_electrons_eV": 3.71, "least_unscreened_plasma_energy_over_polarisations_eV": 3.38, "polarisation_of_plasmon_and_onset": "along a", "lowest_plasmon_eV": 23.12, "interband_onset_eV": null, "reflectance_percent": {"450 nm": 40, "550 nm": 45, "633 nm": 47, "650 nm": 47}, "permittivity_at_633_nm": {"ε1": 4.9, "ε2": 17}, "dip_in_reflectance": {"wavelength_nm": 460, "reflectance_percent": 40}, "interband_ε2": {"0.5 eV": 17, "0.75 eV": 17, "1 eV": 19, "1.25 eV": 20, "1.5 eV": 19, "2 eV": 16, "3 eV": 13, "5 eV": 6.6}, "colour_CIELAB": {"L*": 73, "a*": 0, "b*": 4, "C*": 4}, "sunlight_absorbed_by_an_opaque_piece_percent": 52, "daylight_through_a_10_nm_film_percent": 29, "width_of_hyperbolic_range_eV": 0.0, "absorption_of_a_small_sphere_in_water_um2_per_um3": {"400 to 700 nm": 15, "700 to 1350 nm": 5.5}, "mean_interband_ε2_from_800_to_2500_nm": 18}, "structure": {"cell": {"a": 2.809, "b": 3.881, "c": 3.913}, "sites": [["Fe", "1a", 0, 0, 0], ["Co", "1g", 0, 0.5, 0.5], ["Al", "1d", 0.5, 0, 0.5], ["Si", "1f", 0.5, 0.5, 0]], "relaxed_in": "r²SCAN", "starting_structure": "a calculated one from the Alexandria database"}, "ground_state": {"method": "r²SCAN", "program": "dft", "energy_above_hull_meV_per_atom": 22, "magnetic_order": "ferromagnetic", "kind_of_order_is_decided_in_this_method": false}, "notes_on_the_results": {"notes": ["The free electrons' plasma energy is 3.71 eV (4.1 along a, 3.6 along b and 3.4 along c). The plasmon is given for light polarised along a, where the crystal conducts best. That polarisation's ε₁ first rises through zero at 0.83 eV, but with an ε₂ of 21 that is too damped to count as a plasmon. The lowest zero that is sharp, or has little loss, is the plasmon at 23.12 eV.", "Up to 8 eV, the mean ε₂ of the transitions between bands has local peaks of 20 at 1.3 eV and 13 at 6.2 eV. For light polarised along a, the ε₂ of the transitions between bands is already over 1 at 0.3 eV, the lowest energy that is looked at, so no onset is given. A clear window, in which it stays under 1 just above the plasmon, is looked for only where the plasmon lies under 5 eV.", "At 633 nm, depending on the polarisation, it reflects 45% along a, 49% along b and 47% along c, a contrast of 3 points by the unrounded values.", "Between 0.5 and 5 eV, a small sphere of it in water absorbs with its most prominent peak at 3.87 eV, where its cross-section for each volume is 32 μm² per μm³ and ε is 1.9 + 7.3i for the polarisation that absorbs most. The sphere's plasmon needs ε₁ near −3.5 and a small ε₂.", "From 7.56 eV to 7.93 eV, ε₁ is negative for one polarisation and positive for another, and that is the widest of several such stretches. But to count as hyperbolic it has to be larger in size than ε₂ in both, and no such range is 0.05 eV wide. Within that stretch it comes nearest at 7.72 eV, where ε is −2.4 + 15i along a, 0.98 + 12i along b and 0.48 + 13i along c.", "The remaining notes are on the crystal's structure and ground state.", "The magnetic order is undecided, since the lowest states are too close to rank with confidence. DFT often gives a metal weak moments that the real one lacks, so this one's may not be real."]}, "run_times": {"this_property": ["r²SCAN single point with independent-particle optics (4 atoms, 4,896 k-points, 2,448-point k-mesh for the optics, 46 bands, k·p interpolation between the k-points, spin-polarised): 58 s on 16 vCPUs (AMD EPYC)."]}}